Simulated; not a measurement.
{"formula": "HoCu2Si2", "space_group": "I4/mmm", "property": "orbital make-up of the electronic states", "method": {"name": "r²SCAN, with Löwdin's projections of the states", "program": "our DFT code", "known_error": "In our tests on 61 crystals, our DFT code and VASP agreed within 0.05 eV on a centre and 1 point on a share nine times in ten, but another choice of orbitals often changes a share by 10 to 60% of itself, and typically moves a centre by 0.1 eV, or by 0.3 for an early metal's d and 0.7 for a metal's p."}, "notes": ["Our DFT code projects the states on free atoms' orbitals, made orthogonal by Löwdin's method, and our own script averages over energy, so counts and shares are approximate.", "A shell's centre is the mean energy of the middle 80% of its filled states, over all its element's atoms, and its marks are the means around their 10% and 90% points. Its count includes its share of the bonds, so a formally empty shell has one too.", "Energies are from the Fermi level, and states are counted down to −12 eV, or −17 for Ho 5d and Si 3p. A shell may have gaps between its marks, so its centre is a mean and needn't be a level. Weight in a distant band can pull a mark far out, and the centre too.", "Densities of states are of both spins, and are converged to about 5%, except beside narrow peaks and in dips. Those at the Fermi level are averaged over about 0.1 eV, so beside a steep edge they take in its tail.", "The rest of the states lies in shells that aren't named, such as most elements' outer s, or in no orbital, as between the atoms. Most metals' empty p shells aren't projected on, so their neighbours' counts and shares take in part of that weight.", "The d shell of Ho is wide enough to take in part of the neighbours' states, so its weight in the filled states and at the Fermi level can be too high.", "The remaining notes are on the crystal's structure and ground state.", "Ho is calculated as trivalent, with its 4f electrons held in the core, so their moment and levels are left out. Its PAW file is pslibrary's, regenerated with an added f projector that was set by agreement with VASP."], "structure": {"cell": {"a": 3.94, "c": 9.904}, "sites": [["Ho", "2a", 0, 0, 0], ["Cu", "4d", 0, 0.5, 0.25], ["Si", "4e", 0, 0, 0.3821]], "relaxed_in": "r²SCAN", "starting_structure": "a calculated one from the Materials Project"}, "values": {"filled_shells": {"Ho 5d": {"electrons_per_atom": 2.4, "centre_eV": -3.1, "lower_mark_eV": -8.5, "upper_mark_eV": -0.6}, "Cu 3d": {"electrons_per_atom": 9.7, "centre_eV": -3.95, "lower_mark_eV": -5.0, "upper_mark_eV": -2.6}, "Si 3p": {"electrons_per_atom": 3.2, "centre_eV": -3.77, "lower_mark_eV": -7.0, "upper_mark_eV": -1.1}}, "states_at_the_fermi_level_per_eV_per_atom": 0.22, "mean_states_per_eV_per_atom_in_ranges_from_the_fermi_level": {"−1.5 to 0 eV": 0.35, "−0.3 to 0 eV": 0.25, "0 to 0.3 eV": 0.19, "0 to 1.5 eV": 0.2}, "shares_at_the_fermi_level_percent": {"Si 3p": 40, "Ho 5d": 33, "Cu 3d": 14, "the rest": 13}, "states_at_the_fermi_level_per_eV_per_atom_of_its_element": {"Ho 5d": 0.37, "Cu 3d": 0.08, "Si 3p": 0.22}}, "ground_state": {"method": "r²SCAN", "program": "our DFT code", "energy_above_hull_meV_per_atom": 0, "magnetic_order_without_4f_moments": "none"}, "notes_on_the_results": {"notes": ["Within 1.5 eV of the Fermi level the density of states, per eV and atom and averaged over about 0.1 eV, is highest (0.63) at the lower end of that range. Within 1.5 eV of the Fermi level it is lowest (0.15) at +0.45 eV."]}, "run_times": {"this_property": ["Our DFT code, r²SCAN single point with density of states (5 atoms, 10×10×10 k-mesh, 18×18×18 k-mesh for the density of states): 29 s on 4 vCPUs (AMD EPYC)."]}}